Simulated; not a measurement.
{"formula": "YAg5Al2", "space_group": "Immm", "property": "electric field gradients and quadrupole couplings", "method": {"name": "r²SCAN", "program": "dft", "known_error": "In our tests on 74 crystals, 83 quadrupole couplings of various elements lay typically 10% from the measured ones, and within 25% four times in five, though small ones can be far off."}, "notes": ["The gradients are for atoms at rest. Vzz is the tensor's principal value of largest size. A coupling is the size of eQVzz/h, for the isotope's tabulated quadrupole moment Q (Stone, IAEA, INDC(NDS)-0833, 2021). A site's number counts its element's sites in the structure's order."], "caution": "Some of these results are doubtful; see the notes after them.", "values": {"sites": {"Y": {"Vzz_1e21_V_per_m2": -4.82, "asymmetry": 0.04}, "Ag1": {"Vzz_1e21_V_per_m2": -3.92, "asymmetry": 0.01}, "Ag2": {"Vzz_1e21_V_per_m2": -4.21, "asymmetry": 0.95}, "Al": {"Vzz_1e21_V_per_m2": 2.15, "asymmetry": 0.7, "Vzz_axis": "along a", "isotope": "27Al", "quadrupole_coupling_size_MHz": 7.64, "highest_NQR_line_MHz": 2.12}}}, "structure": {"cell": {"a": 3.645, "b": 7.85, "c": 10.604}, "sites": [["Y", "2a", 0, 0, 0], ["Ag", "2d", 0.5, 0, 0.5], ["Ag", "8l", 0, 0.206, 0.3606], ["Al", "4j", 0.5, 0, 0.2466]], "relaxed_in": "r²SCAN", "starting_structure": "a calculated one from the Alexandria database"}, "ground_state": {"method": "r²SCAN", "program": "dft", "energy_above_hull_meV_per_atom": 105, "magnetic_order": "none"}, "notes_on_the_results": {"notes": ["By Löwdin's projections, Al's p orbital along the axis of Vzz holds 0.79 electrons, and the two across it 0.97 each on average. These counts move charge from anions to cations, so they compare only between sites with like neighbours, and to about 0.03 electron. In our tests an imbalance of under 0.2 electron followed the gradient poorly.", "At Y, Ag1 and Ag2, a coarser mesh of k-points may change the gradient by up to a quarter, or by 0.04 × 10²¹ V/m² where it is small.", "Where the asymmetry is near 1, Vzz's sign and axis say little."]}, "run_times": {"this_property": ["r²SCAN single point with electric field gradients, 2 runs (8 atoms): 7 s (1,152 k-points) and 21 s (3,024 k-points) on 16 vCPUs.", "r²SCAN single point (8 atoms, 640 k-points): 41 s on 4 vCPUs (Intel Xeon).", "Together these used 10 vCPU-minutes."]}}